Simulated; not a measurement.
{"title": "A matched pair for the selective deposition of Mo: MoCl₅, with EtOH as the inhibitor, on oxidised W and on SiO₂", "precursor": "MoCl₅ [molybdenum pentachloride]", "inhibitor": "EtOH [ethanol]", "co-reactant": "H₂ [hydrogen]", "series": ["Selective deposition: MoCl₅ [molybdenum pentachloride], after EtOH [ethanol], on two surfaces. The first is each member in turn, and the second is amorphous SiO₂ with 4.1 OH per nm²", "Selective deposition: MoCl₅ [molybdenum pentachloride], after each inhibitor, on two surfaces. The first is amorphous WO₃ with 4.1 OH per nm² (a model of tungsten's native oxide), and the second is amorphous SiO₂ with 4.1 OH per nm²"], "method": "Plane-wave PAW DFT, on periodic slabs. Learned potentials quenched any glass and proposed the poses and paths, and r²SCAN+rVV10 refined the lowest, so it gives the structures, bond lengths and charges. The other functionals' energies are single points on those structures, with hybrids only where the slab has a gap. A lower pose or path may exist, and only a few sorts of first reaction were searched. On a layer those were up to three sorts at what is left of the surface, and one attack on the inhibitor.", "known_errors": "Such calculations failed our test of whether they predict a measured selectivity. A kinetic rule, which we fixed beforehand, turned their energies into a call of growth on one surface, on the other, or with no selectivity. It was right for 22 of 50 published cases (44%), where always saying “no selectivity” is right for 25. Of the 25 selective cases it got 6 and had 3 backwards, and it called 9 of the other 25 selective. Where all the functionals agreed it was right for 19 of 38. On 24 further cases it got 11, as does that same guess. This tests the slabs, the energies and that rule together, and says nothing of any one energy's accuracy. The simpler comparisons of rates that are given here weren't tested themselves, and neither they nor the methods' agreement should be read as a forecast of whether or where a film grows. Each surface is one small, ideal patch, which is taken to stay as it is. A rate is that of the most reactive site that was found, however scarce, so a face with few such sites can seem as reactive as one with many. Steps, grain boundaries, dirt, later reactions, the precursor's decomposition in the gas and the growth of nuclei are left out, so a ratio of first steps' rates isn't a film's selectivity. This method's transition states missed our check against measurements: r²SCAN+rVV10 put 18 of 19, mostly of small molecules on silicon and metals, lower against the gas than experiments do, and was off by 0.38 eV on average (76% of their mean size, or 3.7 decades in a rate at 250 °C), and rev-vdW-DF2 by 0.30 eV (59%). A second check judged r²SCAN+rVV10's mean errors by pass marks that we fixed beforehand. Its measurements are mostly of small molecules, and its desorptions mostly of weakly bound ones, near 200 K. The 55 free-energy barriers to desorption from metals were 22% off, mostly too high, which passes, but is no better than guessing one value for all (rev-vdW-DF2 was 30% off, mostly too low, and misses). Without Au and Ag r²SCAN+rVV10's error is 32%, which would miss. The 31 on bare oxides and graphite were 18% off, which passes (rev-vdW-DF2 was 29% off, and misses). The 20 prefactors of desorption were 1.5 decades off, mostly too high, which only just passes, but is no better than guessing one value for all. The 16 free-energy barriers to a first reaction on metals were 26% off, mostly too low, which misses (rev-vdW-DF2 was 26% off, mostly too low, and misses). The 14 free-energy barriers to a layer's decomposition on metals were 51% off, mostly too high, which misses, and is no better than guessing one value for all (rev-vdW-DF2 was 50% off, and misses). The worst was four times too high, in a perfect layer that left its fragments no free site, and 3 more layers gave no value. The 10 chances that a precursor reacts at a collision were 4.2 decades off, too high in 8, which misses, and is no better than guessing one value for all (rev-vdW-DF2 was 4.0 decades off, too high in 8, and misses). About half of those references are our estimates from the dose that saturates a face, whereas the calculation is for its best site. The 12 chances that H₂ or CH₄ reacts at a collision with a metal were 1.6 decades off, too high in 12, which passes (rev-vdW-DF2 was 1.0 decades off, too high in 10, and passes). The 43 full layers' densities were 27% off, which misses. On metals the outcome was right for 42 of 43 molecules that react on heating, and 18 of 27 that leave whole, which misses. Another 5 of its slowest cases hadn't ended. No rate was checked for a precursor of Mo, Ru or Hf, on a native oxide, or for any precursor on a layer. The SiO₂ slab isn't in its lowest form. The values here count from the slab as it was prepared, unless they say otherwise.", "definitions": "Energies are electronic ones, in eV, with no zero-point term. A binding energy, a top and a reaction energy count from the surface and the molecule apart, and are negative where they lie lower. A reaction's top is its highest saddle, or what stands in for one, and its products may lie higher still. Its barrier is that top above the whole molecule's bound state, as it's given. No barrier was searched between that state and the gas or a path's start, so the desorption barrier is taken as the binding's size. A reaction's values are those of the site where its path was followed, and its product may lie lower at another. A table of the fastest reaction's rates takes each method's own fastest at each temperature. But on a layer each reaction's way in from the gas was followed too, and gives the top where it's the harder step. A layer's loss counts from the intact layer, with any co-reactant apart. It's that of one of the better-held molecules, so a weaker one may go sooner, and the last ones later. A method that has no value for it is given r²SCAN+rVV10's in the fates. Those and the uptakes are a freshly dosed layer's, before any co-reactant. A star marks what is bound to the surface, and ·H a molecule or ligand that has taken up a hydrogen.", "rates": {"about": "Rates are by transition-state theory, from each named method's energies on r²SCAN+rVV10's structures, with a value for each temperature. The spread is the range of the methods' logarithms. rev-vdW-DF2 and optB88-vdW are close kin, so their agreement shows little. Gases are ideal, with their translation, rigid rotation, symmetry number and spin. Calculated vibrations are r²SCAN+rVV10's harmonic ones, of the whole molecule and of the surface's light atoms that it engages. A small imaginary one counts as real, and any under 50 cm⁻¹ is raised to that. Vibrations from the clean face are r²SCAN+rVV10's harmonic ones for the same sort of state without the inhibitor, so they leave out any entropy that crowding takes. Estimated vibrations come from a rule of ours, which turns a gas's rigid motions into soft vibrations and is fitted to calculated ones, so their prefactors are only typical ones. On 919 calculated states, most of them outside that fit, it misses the free energy's thermal part by 12% on average (about 13-fold in a rate at 280 °C), and by far more with bulky ligands, so it's shifted to match a like calculated state where there is one. Every site is taken to cover 0.2 nm², to match the calculated one, to ignore its neighbours and to trap each molecule that strikes it while it's empty. Desorption follows from that by detailed balance. “At once” marks a constant over kT/h, about 10¹³ s⁻¹, where this theory fails and no spread is given. A reaction's rate is how fast an unreacted site is converted for good, if that were its only reaction. A product can fall back until its by-product leaves, or until a further step uses it up, which is assumed to take a second. Only the time that a site spends unreacted is counted, so a rate can exceed that step's. A layer's group that leaves as a molecule counts as lost only once it's in the gas. The rate includes the wait for a molecule, so it can't exceed the collisions, and methods that all reach that limit may still differ on the barrier. Tunnelling, other conformers and a weakly bound molecule's free gliding are left out, so the spread isn't the whole error. These are single steps on an ideal face, and not rates of growth.", "celsius": [250, 400, 550], "pressures_Pa": {"precursor": 10, "inhibitor": 100, "co-reactant": 100}}, "surfaces": {"oxidised W": {"is": "amorphous WO₃ with 4.1 OH per nm² (a model of tungsten's native oxide)", "note": "This is one patch of 1.5 nm² of one glass, whose sites differ from each other and from other patches'. All of its W is W(VI), where a real native oxide has lower oxides and the metal beneath it, which can take or give electrons.", "slab's_band_edges_from_the_vacuum_eV": {"r²SCAN+rVV10": {"highest_filled": -8.19, "lowest_empty": -5.36}, "HSE06-D3(BJ)": {"highest_filled": -8.97, "lowest_empty": -5.14}}}, "SiO₂": {"is": "amorphous SiO₂ with 4.1 OH per nm²", "note": "This is one patch of 1.5 nm² of one glass, whose sites differ from each other and from other patches'. It has strained small rings, and hollows about 5 Å deep.", "slab's_band_edges_from_the_vacuum_eV": {"r²SCAN+rVV10": {"highest_filled": -8.15, "lowest_empty": -1.93}, "HSE06-D3(BJ)": {"highest_filled": -9.09, "lowest_empty": -1.75}}}}, "precursor_on_the_clean_surfaces": {"oxidised W": {"doubts": ["Some of these results are doubtful; see the notes after them."], "whole_molecule": {"held_by": "1 bond between its Mo and the face's O, 2 bonds between its Cl and the face's W and 1 hydrogen bond between its Cl and the face's H", "shortest_distances_Å": {"its Mo to the face's O": 1.78, "its Cl to the face's W": 2.46, "its Cl to the face's H": 2.29}, "its_most_stretched_bond": "Mo–Cl, by 17%", "bader_charge_of_the_bound_molecule_e": -0.25, "binding_energy_eV": {"r²SCAN+rVV10": -1.43, "rev-vdW-DF2": -1.2, "optB88-vdW": -1.45, "HSE06-D3(BJ)": -1.47, "spread": "0.27 eV (19%)"}, "vibrations": "calculated", "desorption": {"log10_prefactor_per_second_at_400_C": 17.9, "log10_rate_constant_per_second": {"r²SCAN+rVV10": [5.4, 8.2, 9.9], "rev-vdW-DF2": [7.6, 9.9, 11.4], "optB88-vdW": [5.3, 8.1, 9.9], "HSE06-D3(BJ)": [5.1, 7.9, 9.7], "spread": [2.5, 2.0, 1.7]}}}, "fastest_reaction_by_r²SCAN+rVV10_at_400_C": {"equation": "O–H* + MoCl₅ → O–MoCl₄* + HCl", "doubts": ["Some of these results are doubtful; see the notes after them."], "sort": "exchange of its Cl with the face's O–H", "lengths_at_its_top_Å": {"O–H, parting": 2.55, "H–Cl, forming": 1.3, "Mo–O, forming": 1.98}, "reaction_energy_with_the_by_product_in_the_gas_eV": {"r²SCAN+rVV10": 0.18, "rev-vdW-DF2": 0.22, "optB88-vdW": 0.02, "HSE06-D3(BJ)": 0.13, "spread": "0.20 eV (111%)"}, "the_same_with_the_product_settled_to_a_lower_form_which_the_rates_do_not_use_eV": {"r²SCAN+rVV10": -0.74, "rev-vdW-DF2": -0.64, "optB88-vdW": -0.85, "HSE06-D3(BJ)": -0.67, "spread": "0.21 eV (28%)"}, "desorption_barrier_of_the_by_product_eV": {"r²SCAN+rVV10": 0.39, "rev-vdW-DF2": 0.34, "optB88-vdW": 0.4, "HSE06-D3(BJ)": 0.41, "spread": "0.07 eV (18%)"}, "vibrations": "calculated", "log10_prefactor_per_second_at_400_C": 13.8, "notes_on_the_results": {"doubts": ["Another proposed path, which might be lower, came to nothing in DFT."]}}, "other_reactions": [{"equation": "MoCl₅ → MoCl₄* + Cl*", "doubts": ["Some of these results are doubtful; see the notes after them."], "r²SCAN+rVV10": {"reaction_energy_eV": -1.09}, "notes_on_the_results": {"doubts": ["At 400 °C its product mostly falls back.", "Its saddle is very loose, or another motion's."]}}], "notes_on_the_results": {"doubts": ["D3's coefficients for W switch near these structures, by a step of about 0.13 eV for each such atom, so HSE06-D3(BJ)'s values are less sure."]}}, "SiO₂": {"cell": "1.45 nm², 101 atoms before the gas, 1×1 k-points and 540 eV", "whole_molecule": {"held_by": "1 bond between its Mo and the face's O and 1 hydrogen bond between its Cl and the face's H", "shortest_distances_Å": {"its Mo to the face's O": 2.28, "its Cl to the face's H": 2.11}, "bader_charge_of_the_bound_molecule_e": -0.04, "binding_energy_eV": {"r²SCAN+rVV10": -1.08, "rev-vdW-DF2": -0.9, "optB88-vdW": -1.18, "HSE06-D3(BJ)": -1.15, "spread": "0.28 eV (26%)"}, "vibrations": "calculated", "desorption": {"log10_prefactor_per_second_at_400_C": 17.6, "log10_rate_constant_per_second": {"r²SCAN+rVV10": [8.3, 10.4, 11.7], "rev-vdW-DF2": [10.0, 11.7, 12.8], "optB88-vdW": [7.4, 9.7, 11.1], "HSE06-D3(BJ)": [7.6, 9.9, 11.3], "spread": [2.6, 2.0, 1.7]}}}, "fastest_reaction_by_r²SCAN+rVV10_at_400_C": {"equation": "O–H* + MoCl₅ → O–MoCl₄* + HCl", "doubts": ["Some of these results are doubtful; see the notes after them."], "sort": "exchange of its Cl with the face's O–H", "lengths_at_its_top_Å": {"O–H, parting": 1.83, "H–Cl, forming": 1.31, "Mo–O, forming": 1.96}, "reaction_energy_with_the_by_product_in_the_gas_eV": {"r²SCAN+rVV10": -0.2, "rev-vdW-DF2": -0.15, "optB88-vdW": -0.4, "HSE06-D3(BJ)": -0.35, "spread": "0.25 eV (125%)"}, "the_same_with_the_product_settled_to_a_lower_form_which_the_rates_do_not_use_eV": {"r²SCAN+rVV10": -0.67, "rev-vdW-DF2": -0.5, "optB88-vdW": -0.65, "HSE06-D3(BJ)": -0.72, "spread": "0.22 eV (33%)"}, "desorption_barrier_of_the_by_product_eV": {"r²SCAN+rVV10": 0.34, "rev-vdW-DF2": 0.31, "optB88-vdW": 0.4, "HSE06-D3(BJ)": 0.37, "spread": "0.09 eV (26%)"}, "vibrations": "calculated", "log10_prefactor_per_second_at_400_C": 13.3, "notes_on_the_results": {"doubts": ["Another proposed path, which might be lower, came to nothing in DFT."]}}, "other_reactions": [{"equation": "MoCl₅ → MoCl₄* + Cl*", "no_result": "DFT followed it, but its top, its product or its rate was unsound, so its values are left out. As calculated it wasn't clearly faster than those that are given, though it might be."}]}}, "inhibitor_on_the_clean_surfaces": {"oxidised W": {"doubts": ["Some of these results are doubtful; see the notes after them."], "whole_molecule": {"held_by": "1 bond between its O and the face's W and 1 hydrogen bond between its H and the face's O", "shortest_distances_Å": {"its O to the face's W": 2.21, "its H to the face's O": 1.6}, "its_most_stretched_bond": "O–H, by 3%", "bader_charge_of_the_bound_molecule_e": 0.09, "binding_energy_eV": {"r²SCAN+rVV10": -1.01, "rev-vdW-DF2": -0.89, "optB88-vdW": -1.01, "HSE06-D3(BJ)": -0.87, "ωB97M-V": -0.88, "spread": "0.14 eV (14%)"}, "vibrations": "calculated", "desorption": {"log10_prefactor_per_second_at_400_C": 17.7, "log10_rate_constant_per_second": {"r²SCAN+rVV10": [9.2, 11.1, 12.3], "rev-vdW-DF2": [10.4, 12.1, 13.1], "optB88-vdW": [9.3, 11.2, 12.3], "HSE06-D3(BJ)": [10.6, 12.2, 13.2], "ωB97M-V": [10.5, 12.1, 13.1], "spread": [1.4, 1.1, 0.9]}}}, "fastest_reaction_by_r²SCAN+rVV10_at_400_C": {"equation": "OH* + EtOH → OEt* + H₂O", "sort": "condensation of its O–H with the face's O–H group", "lengths_at_its_top_Å": {"O–H, parting": 1.18, "H–O, forming": 1.2, "W–O, forming": 2.09}, "desorption_barrier_of_the_by_product_eV": "The products lie under 0.1 eV higher apart than where the path ended, which may be a strained state.", "vibrations": "calculated", "log10_prefactor_per_second_at_400_C": 13.1}, "other_reactions": [{"equation": "EtOH → OEt* + H*, by O–H scission", "notes_on_the_results": {"doubts": ["At 400 °C its product mostly falls back."]}}], "notes_on_the_results": {"doubts": ["D3's coefficients for W switch near these structures, by a step of about 0.12 eV for each such atom, so HSE06-D3(BJ)'s values are less sure."]}}, "SiO₂": {"cell": "1.45 nm², 101 atoms before the gas, 1×1 k-points and 540 eV", "whole_molecule": {"held_by": "1 hydrogen bond between its O and the face's H and 1 hydrogen bond between its H and the face's O", "shortest_distances_Å": {"its O to the face's H": 1.59, "its H to the face's O": 1.91}, "bader_charge_of_the_bound_molecule_e": 0.04, "binding_energy_eV": {"r²SCAN+rVV10": -1.0, "rev-vdW-DF2": -0.98, "optB88-vdW": -1.11, "HSE06-D3(BJ)": -1.01, "ωB97M-V": -0.96, "spread": "0.15 eV (15%)"}, "vibrations": "calculated", "desorption": {"log10_prefactor_per_second_at_400_C": 16.8, "log10_rate_constant_per_second": {"r²SCAN+rVV10": [8.3, 10.2, 11.4], "rev-vdW-DF2": [8.5, 10.4, 11.5], "optB88-vdW": [7.3, 9.4, 10.7], "HSE06-D3(BJ)": [8.2, 10.1, 11.3], "ωB97M-V": [8.7, 10.5, 11.6], "spread": [1.4, 1.1, 0.9]}}}, "fastest_reaction_by_r²SCAN+rVV10_at_400_C": {"equation": "OH* + EtOH → OEt* + H₂O", "doubts": ["Some of these results are doubtful; see the notes after them."], "sort": "condensation of its O–H with the face's O–H group", "lengths_at_its_top_Å": {"O–H, parting": 1.16, "Si–O, forming": 1.79, "H–O, forming": 1.18}, "desorption_barrier_of_the_by_product_eV": "The products lie under 0.1 eV higher apart than where the path ended, which may be a strained state.", "vibrations": "calculated", "log10_prefactor_per_second_at_400_C": 11.5, "notes_on_the_results": {"doubts": ["A stretch of its way has no located saddle, and a higher one may lie there.", "One of its bonds parts where no saddle was located, so its saddle is that of another stage."]}}, "other_reactions": [{"equation": "EtOH → OEt* + H*, by O–H scission, opening one of the face's Si–O bonds", "notes_on_the_results": {"doubts": ["At 400 °C its product mostly falls back.", "A path with a saddle 0.37 eV lower was passed over, for its poorer product or its other stages."]}}]}}, "inhibitor_layers": {"oxidised W": {"form": "a layer of C₂H₅O from EtOH, held by O–W bonds, in place of some of the face's OH (EtOH + OH* → C₂H₅O* + H₂O)", "doubts": ["Some of these results are doubtful; see the notes after them."], "molecules_in_the_cell": 5, "molecules_per_nm2": 3.4, "height_Å": 2.0, "bonds_to_the_face": {"O–W": {"for_each_molecule": 1.0, "mean_Å": 1.87}}, "hydrogen_bonds": {"the face's O–H to its O": {"for_each_molecule": 0.2, "mean_Å": 1.89}}, "share_of_the_face_hidden_from_above": 0.58, "widest_opening_from_above_Å": 5.7, "widest_opening_with_one_missing_Å": 6.2, "face's_protons_left_in_the_cell": {"O–H": 1}, "energy_of_adding_the_first_eV": {"r²SCAN+rVV10": -0.39, "rev-vdW-DF2": -0.37, "optB88-vdW": -0.46, "HSE06-D3(BJ)": -0.38, "ωB97M-V": -0.39, "spread": "0.09 eV (23%)"}, "loss_by_heat": {"equation": "C₂H₅O* + H* → EtOH", "doubts": ["Some of these results are doubtful; see the notes after them."], "note": "In r²SCAN+rVV10 its top is crossed far faster than this, and the rate is set by the escape of what leaves.", "reaction_energy_with_the_by_product_adsorbed_eV": {"r²SCAN+rVV10": 0.23, "rev-vdW-DF2": 0.18, "optB88-vdW": 0.18, "HSE06-D3(BJ)": 0.23, "ωB97M-V": 0.27, "spread": "0.09 eV (39%)"}, "reaction_energy_with_the_by_product_in_the_gas_eV": {"r²SCAN+rVV10": 2.15, "rev-vdW-DF2": 1.94, "optB88-vdW": 2.16, "HSE06-D3(BJ)": 2.03, "ωB97M-V": 2.2, "spread": "0.26 eV (12%)"}, "vibrations": "calculated", "log10_rate_per_molecule_per_second": {"r²SCAN+rVV10": [-1.3, 3.0, 5.8], "rev-vdW-DF2": [0.8, 4.6, 7.1], "optB88-vdW": [-1.4, 3.0, 5.7], "HSE06-D3(BJ)": [-0.2, 3.9, 6.5], "ωB97M-V": [-1.8, 2.7, 5.5], "spread": [2.6, 1.9, 1.6]}, "notes_on_the_results": {"doubts": ["D3's coefficients for W switch near these structures, by a step of about 0.13 eV for each such atom, so HSE06-D3(BJ)'s values are less sure.", "The step C₂H₅O* + H* → EtOH uses up a cell's 1 remaining acidic H, so by itself it can take at most 1 of its 5 molecules, and only thins the layer.", "The layer is crowded, in that its weakest molecule gains 0.4 eV less than a lone one in r²SCAN+rVV10. Any one molecule's loss can relieve that, so a fast loss may only thin the layer."]}}, "loss_by_H₂": {"equation": "C₂H₅O* + H₂ → EtOH + H*", "doubts": ["Some of these results are doubtful; see the notes after them."], "reaction_energy_with_the_by_product_in_the_gas_eV": {"r²SCAN+rVV10": 1.18, "rev-vdW-DF2": 1.1, "optB88-vdW": 1.27, "HSE06-D3(BJ)": 0.9, "ωB97M-V": 0.95, "spread": "0.37 eV (31%)"}, "vibrations": "calculated", "log10_rate_per_molecule_per_second": {"r²SCAN+rVV10": [-15.2, -11.0, -8.4], "rev-vdW-DF2": [-14.9, -10.8, -8.2], "optB88-vdW": [-15.6, -11.3, -8.6], "HSE06-D3(BJ)": [-15.2, -11.0, -8.4], "ωB97M-V": [-16.6, -12.1, -9.3], "spread": [1.7, 1.3, 1.1]}, "notes_on_the_results": {"doubts": ["D3's coefficients for W switch near these structures, by a step of about 0.13 eV for each such atom, so HSE06-D3(BJ)'s values are less sure.", "The layer is crowded, in that its weakest molecule gains 0.4 eV less than a lone one in r²SCAN+rVV10. Any one molecule's loss can relieve that, so a fast loss may only thin the layer."]}}, "notes_on_the_results": {"doubts": ["By r²SCAN+rVV10 this form wouldn't be taken up in 100 s at 100 Pa and then stay for a second, between 100 and 300 °C, so the layer may not form.", "The layer that we call full hides 58% of the face, not counting the face's own groups, and has an opening 5.7 Å wide. Molecules in another form might fill that.", "D3's coefficients for W switch near these structures, by a step of about 0.13 eV for each such atom, so HSE06-D3(BJ)'s values are less sure."]}}, "SiO₂": {"form": "a layer of C₂H₅O from EtOH, held by O–Si bonds, in place of some of the face's OH (EtOH + OH* → C₂H₅O* + H₂O)", "molecules_in_the_cell": 5, "molecules_per_nm2": 3.4, "height_Å": 2.1, "bonds_to_the_face": {"O–Si": {"for_each_molecule": 1.0, "mean_Å": 1.61}}, "hydrogen_bonds": {"the face's O–H to its O": {"for_each_molecule": 0.2, "mean_Å": 2.04}}, "share_of_the_face_hidden_from_above": 0.62, "widest_opening_from_above_Å": 4.2, "widest_opening_with_one_missing_Å": 4.8, "face's_protons_left_in_the_cell": {"O–H": 1}, "energy_of_adding_the_first_eV": {"r²SCAN+rVV10": -0.2, "rev-vdW-DF2": -0.21, "optB88-vdW": -0.29, "HSE06-D3(BJ)": -0.23, "ωB97M-V": -0.24, "spread": "0.09 eV (45%)"}, "loss_by_heat": {"equation": "C₂H₅O* + H* → EtOH", "doubts": ["Some of these results are doubtful; see the notes after them."], "reaction_energy_with_the_by_product_in_the_gas_eV": {"r²SCAN+rVV10": 2.22, "rev-vdW-DF2": 2.04, "optB88-vdW": 2.22, "HSE06-D3(BJ)": 2.13, "ωB97M-V": 2.23, "spread": "0.19 eV (9%)"}, "vibrations": "calculated", "log10_rate_per_molecule_per_second": {"r²SCAN+rVV10": [-3.4, 0.7, 3.0], "rev-vdW-DF2": [-1.8, 1.7, 3.7], "optB88-vdW": [-3.4, 0.9, 3.3], "HSE06-D3(BJ)": [-2.7, 0.9, 3.1], "ωB97M-V": [-3.6, 0.3, 2.6], "spread": [1.8, 1.4, 1.1]}, "notes_on_the_results": {"doubts": ["Another proposed path, which might be lower, came to nothing in DFT.", "The step C₂H₅O* + H* → EtOH uses up a cell's 1 remaining acidic H, so by itself it can take at most 1 of its 5 molecules, and only thins the layer."]}}, "loss_by_H₂": {"equation": "C₂H₅O* + H₂ → EtOH + H*", "doubts": ["Some of these results are doubtful; see the notes after them."], "reaction_energy_with_the_by_product_in_the_gas_eV": {"r²SCAN+rVV10": 1.33, "rev-vdW-DF2": 1.22, "optB88-vdW": 1.37, "HSE06-D3(BJ)": 1.21, "ωB97M-V": 1.31, "spread": "0.16 eV (12%)"}, "vibrations": "calculated", "log10_rate_per_molecule_per_second": {"r²SCAN+rVV10": [-17.4, -12.7, -9.7], "rev-vdW-DF2": [-16.9, -12.3, -9.4], "optB88-vdW": [-17.4, -12.7, -9.7], "HSE06-D3(BJ)": [-17.2, -12.5, -9.5], "ωB97M-V": [-18.4, -13.4, -10.3], "spread": [1.5, 1.1, 0.9]}, "notes_on_the_results": {"doubts": ["One of its bonds parts where no saddle was located, so its saddle is that of another stage."]}}, "notes_on_the_results": {"doubts": ["By r²SCAN+rVV10 this form wouldn't be taken up in 100 s at 100 Pa and then stay for a second, between 100 and 300 °C, so the layer may not form."]}}}, "precursor_on_a_full_layer": {"oxidised W": {"note": "These take the layer as given, though r²SCAN+rVV10 doesn't show it to stay at 250 or 400 or 550 °C.", "doubts": ["Some of these results are doubtful; see the notes after them."], "whole_molecule": {"held_by": "bonding of its Mo to the face's O", "shortest_distances_Å": {"its Mo to the face's O": 2.16}, "height_of_its_Mo_above_the_undisturbed_layer's_highest_heavy_atom_Å": -0.1, "bader_charge_of_the_bound_molecule_e": -0.09, "binding_energy_eV": {"r²SCAN+rVV10": -1.08, "rev-vdW-DF2": -0.86, "optB88-vdW": -1.14, "HSE06-D3(BJ)": -1.11, "spread": "0.28 eV (26%)"}, "vibrations": "estimated", "desorption": {"log10_prefactor_per_second_at_400_C": 17.3, "log10_rate_constant_per_second": {"r²SCAN+rVV10": [7.8, 9.9, 11.2], "rev-vdW-DF2": [9.9, 11.6, 12.6], "optB88-vdW": [7.2, 9.5, 10.9], "HSE06-D3(BJ)": [7.5, 9.7, 11.1], "spread": [2.7, 2.1, 1.7]}}}, "other_reactions": [{"equation": "MoCl₅ → MoCl₄* + Cl*", "r²SCAN+rVV10": {"reaction_energy_eV": -1.16}, "notes_on_the_results": {"doubts": ["At 400 °C its product mostly falls back."]}}, {"equation": "[C₂H₅O]* + MoCl₅ → Cl* + [C₂H₅O]MoCl₄, where the inhibitor's group is in square brackets", "doubts": ["Some of these results are doubtful; see the notes after them."], "r²SCAN+rVV10": {"reaction_energy_with_the_by_product_in_the_gas_eV": 0.03}, "notes_on_the_results": {"doubts": ["Its saddle wasn't followed down to the reactants and the products.", "In the learned potential its products didn't keep the equation's bonds while they lay together on the surface, so only their energy apart is given.", "Other bonds changed too, or an inhibitor was pushed up, and the energies include that."]}}], "notes_on_the_results": {"doubts": ["D3's coefficients for W switch near these structures, by a step of about 0.13 eV for each such atom, so HSE06-D3(BJ)'s values are less sure."]}}, "SiO₂": {"note": "These take the layer as given, though r²SCAN+rVV10 doesn't show it to stay at 250 or 400 or 550 °C.", "cell": "1.45 nm², with 131 atoms in the slab and its layer, 1×1 k-points and a cutoff of 540 eV", "not_searched": ["The clean face's reaction MoCl₅ → MoCl₄* + Cl* wasn't searched here."], "whole_molecule": {"held_by": "no bond or hydrogen bond, going by distances", "shortest_distances_Å": {"its Cl to an inhibitor's H": 2.81}, "height_of_its_Mo_above_the_undisturbed_layer's_highest_heavy_atom_Å": 0.0, "bader_charge_of_the_bound_molecule_e": 0.0, "binding_energy_eV": {"r²SCAN+rVV10": -0.63, "rev-vdW-DF2": -0.55, "optB88-vdW": -0.85, "HSE06-D3(BJ)": -0.81, "spread": "0.30 eV (48%)"}, "vibrations": "estimated", "desorption": {"log10_prefactor_per_second_at_400_C": 16.5, "log10_rate_constant_per_second": {"r²SCAN+rVV10": [11.9, 13.0, "at once"], "rev-vdW-DF2": [12.6, "at once", "at once"], "optB88-vdW": [9.7, 11.2, 12.2], "HSE06-D3(BJ)": [10.1, 11.6, 12.4], "spread": [2.9, null, null]}}}, "fastest_reaction_by_r²SCAN+rVV10_at_400_C": {"equation": "[C₂H₅O]* + MoCl₅ → Cl* + [C₂H₅O]MoCl₄, where the inhibitor's group is in square brackets", "sort": "an attack at the O that anchors the inhibitor, with a ligand going to the face's Si", "lengths_at_its_top_Å": {"Mo–Cl, parting": 2.57, "O–Si, parting": 2.4, "Mo–O, forming": 1.91, "Cl–Si, forming": 2.2}, "reaction_energy_with_the_by_product_in_the_gas_eV": {"r²SCAN+rVV10": -0.01, "rev-vdW-DF2": 0.01, "optB88-vdW": 0.09, "HSE06-D3(BJ)": -0.03, "spread": "0.12 eV"}, "desorption_barrier_of_the_by_product_eV": {"r²SCAN+rVV10": 0.77, "rev-vdW-DF2": 0.71, "optB88-vdW": 1.03, "HSE06-D3(BJ)": 0.89, "spread": "0.32 eV (42%)"}, "vibrations": "calculated and estimated", "log10_prefactor_per_second_at_400_C": 11.1}, "other_reactions": [{"equation": "O–H* + MoCl₅ → O–MoCl₄* + HCl", "doubts": ["Some of these results are doubtful; see the notes after them."], "r²SCAN+rVV10": {"reaction_energy_with_the_by_product_in_the_gas_eV": 0.05}, "notes_on_the_results": {"doubts": ["Other bonds changed too, or an inhibitor was pushed up, and the energies include that."]}}]}}, "precursor_on_a_layer_with_one_molecule_missing": {"oxidised W": {"note": "These take the layer as given, though r²SCAN+rVV10 doesn't show it to stay at 250 or 400 or 550 °C.", "doubts": ["Some of these results are doubtful; see the notes after them."], "whole_molecule": {"held_by": "bonding of its Mo to the face's O", "shortest_distances_Å": {"its Mo to the face's O": 2.12}, "height_of_its_Mo_above_the_undisturbed_layer's_highest_heavy_atom_Å": 0.3, "bader_charge_of_the_bound_molecule_e": -0.09, "binding_energy_eV": {"r²SCAN+rVV10": -1.06, "rev-vdW-DF2": -0.86, "optB88-vdW": -1.11, "HSE06-D3(BJ)": -1.14, "spread": "0.28 eV (26%)"}, "vibrations": "estimated", "desorption": {"log10_prefactor_per_second_at_400_C": 17.7, "log10_rate_constant_per_second": {"r²SCAN+rVV10": [8.1, 10.3, 11.6], "rev-vdW-DF2": [10.0, 11.7, 12.8], "optB88-vdW": [7.6, 9.9, 11.3], "HSE06-D3(BJ)": [7.3, 9.7, 11.1], "spread": [2.7, 2.0, 1.7]}}}, "fastest_reaction_by_r²SCAN+rVV10_at_400_C": {"equation": "O–H* + MoCl₅ → O–MoCl₄* + HCl", "sort": "exchange of its Cl with the face's O–H", "lengths_at_its_top_Å": {"O–H, parting": 1.69, "H–Cl, forming": 1.31, "Mo–O, forming": 1.79}, "reaction_energy_with_the_by_product_in_the_gas_eV": {"r²SCAN+rVV10": -0.24, "rev-vdW-DF2": -0.02, "optB88-vdW": -0.21, "HSE06-D3(BJ)": -0.09, "spread": "0.22 eV (92%)"}, "desorption_barrier_of_the_by_product_eV": {"r²SCAN+rVV10": 0.36, "rev-vdW-DF2": 0.32, "optB88-vdW": 0.39, "HSE06-D3(BJ)": 0.36, "spread": "0.07 eV (19%)"}, "vibrations": "calculated and from the clean face and estimated", "log10_prefactor_per_second_at_400_C": 13.2}, "other_reactions": [{"equation": "MoCl₅ → MoCl₄* + Cl*", "r²SCAN+rVV10": {"reaction_energy_eV": -1.1}, "notes_on_the_results": {"doubts": ["At 400 °C its product mostly falls back."]}}, {"equation": "[C₂H₅O]* + MoCl₅ → Cl* + [C₂H₅O]MoCl₄, where the inhibitor's group is in square brackets", "doubts": ["Some of these results are doubtful; see the notes after them."], "r²SCAN+rVV10": {"reaction_energy_with_the_by_product_in_the_gas_eV": 0.07}, "notes_on_the_results": {"doubts": ["Its saddle wasn't followed down to the reactants and the products.", "Other bonds changed too, or an inhibitor was pushed up, and the energies include that."]}}], "notes_on_the_results": {"doubts": ["D3's coefficients for W switch near these structures, by a step of about 0.13 eV for each such atom, so HSE06-D3(BJ)'s values are less sure."]}}, "SiO₂": {"note": "These take the layer as given, though r²SCAN+rVV10 doesn't show it to stay at 250 or 400 or 550 °C.", "cell": "1.45 nm², with 125 atoms in the slab and its layer, 1×1 k-points and a cutoff of 540 eV", "not_searched": ["The clean face's reaction MoCl₅ → MoCl₄* + Cl* wasn't searched here."], "whole_molecule": {"held_by": "bonding of its Mo to the face's O", "shortest_distances_Å": {"its Mo to the face's O": 2.25}, "height_of_its_Mo_above_the_undisturbed_layer's_highest_heavy_atom_Å": 1.5, "bader_charge_of_the_bound_molecule_e": -0.09, "binding_energy_eV": {"r²SCAN+rVV10": -1.08, "rev-vdW-DF2": -0.94, "optB88-vdW": -1.16, "HSE06-D3(BJ)": -1.12, "spread": "0.22 eV (20%)"}, "vibrations": "estimated", "desorption": {"log10_prefactor_per_second_at_400_C": 17.6, "log10_rate_constant_per_second": {"r²SCAN+rVV10": [7.7, 9.9, 11.3], "rev-vdW-DF2": [9.0, 11.0, 12.2], "optB88-vdW": [6.9, 9.3, 10.8], "HSE06-D3(BJ)": [7.4, 9.7, 11.1], "spread": [2.1, 1.7, 1.4]}}}, "other_reactions": [{"equation": "[C₂H₅O]* + MoCl₅ → Cl* + [C₂H₅O]MoCl₄, where the inhibitor's group is in square brackets", "r²SCAN+rVV10": {"reaction_energy_with_the_by_product_in_the_gas_eV": -0.03}}]}}, "comparison": {"about": "These are calculated steps on ideal slabs, and no forecast of whether or where a film grows, even where the methods agree. A rule that we built on such steps called 22 of 50 published cases of selective deposition rightly (44%), where always saying “no selectivity” gets 25. What follows comes from the same states as the rates above. The precursor's uptake is how often an empty site gains it for at least a second. Where the bound molecule stays that long, every collision is assumed to count, less any that a calculated saddle before that state turns back. Otherwise it's the collisions times the chance of its likeliest reaction that leaves its central atom there. It has a range where a product can fall back or carry that atom off, or where the whole molecule, if it ignored its neighbours, would fill most sites but leaves within a second, as the further step that uses that state up takes a second or no time. Where r²SCAN+rVV10 has a by-product leave within that second, its calculated exit is the further step, and gives no range. By our own criterion the inhibitor stays where a lone molecule takes the layer's form within 100 s at 100 Pa, and then can't return to the gas within a second. A form that loses an H to a metal, or an acidic one to a bare metallic nitride's N or a metal's adsorbed O (whose hop to the metal is assumed), stays instead unless it's over 0.2 eV uphill in free energy, with that H adsorbed or gone as H₂ at 0.1 Pa, and always where we lack the H's energy. The layer is then taken to be complete, unless heat removes one of its molecules, or takes one over the top of a scission on a metal (other than a β hydrogen's), within a second, which may only thin it, and the precursor then has no rate. Nor has it where a form that wouldn't last crosses such a top, or loses one of two fragments other than H, sooner than it returns to the gas. Otherwise, where no form stays the surface is taken to be clean, though a few molecules may still break there, and where only another form does, whose layer wasn't calculated, the precursor has no rate. A layer is full by our own cut-off on what a further molecule gains, and a missing molecule's site is as it was before the inhibitor came. Further bonds, cross-links and reactions of a molecule's leftover ligands are left out, and only a few sorts of loss were searched. A form that has given off a by-product is assumed not to return, though on a hydroxylated oxide it might, by taking a neighbouring OH's proton.", "the_inhibitor's_fate": {"oxidised W": {"r²SCAN+rVV10": ["reacts too slowly to stay", "reacts too slowly to stay", "thins or decomposes"], "rev-vdW-DF2": ["reacts too slowly to stay", "reacts too slowly to stay", "reacts too slowly to stay"], "optB88-vdW": ["reacts too slowly to stay", "reacts too slowly to stay", "thins or decomposes"], "HSE06-D3(BJ)": ["reacts too slowly to stay", "reacts too slowly to stay", "reacts too slowly to stay"], "ωB97M-V": ["reacts too slowly to stay", "reacts too slowly to stay", "reacts too slowly to stay"]}, "SiO₂": {"r²SCAN+rVV10": ["reacts too slowly to stay", "is thinned by heat", "is thinned by heat"], "rev-vdW-DF2": ["reacts too slowly to stay", "reacts too slowly to stay", "is thinned by heat"], "optB88-vdW": ["reacts too slowly to stay", "is thinned by heat", "is thinned by heat"], "HSE06-D3(BJ)": ["reacts too slowly to stay", "reacts too slowly to stay", "reacts too slowly to stay"], "ωB97M-V": ["reacts too slowly to stay", "reacts too slowly to stay", "reacts too slowly to stay"]}}, "log10_of_the_precursor's_uptake_on_oxidised W_over_that_on_SiO₂": {"without the inhibitor": {"r²SCAN+rVV10": ["-2.5 to 1.0", "-1.7 to 1.6", "-1.3 to 1.6"], "rev-vdW-DF2": ["-2.3 to 1.5", "-1.6 to 1.4", "-1.3 to 1.2"], "optB88-vdW": ["-1.9 to 0.0", "-1.8 to 0.4", "-1.5 to 0.7"], "HSE06-D3(BJ)": ["-2.7 to 0.3", "-2.0 to 1.1", "-1.6 to 1.6"], "spread": [1.5, 1.2, 0.9]}}, "at_400_C": {"the inhibitor": "By r²SCAN+rVV10, on oxidised W the inhibitor reacts too slowly to stay, and on SiO₂ it is thinned by heat. On oxidised W the inhibitor would react in about 10^2.6 s, so a longer dose or a slightly lower barrier would leave some of it. On SiO₂ heat removes a better-held molecule of the layer in very roughly 10^-1 s (C₂H₅O* + H* → EtOH, +2.2 eV), but that uses up the acidic H, and so only thins it. What that leaves can differ from the calculated gap. By rev-vdW-DF2, HSE06-D3(BJ) and ωB97M-V, on SiO₂ it reacts too slowly to stay.", "without the inhibitor": "By r²SCAN+rVV10, on oxidised W the precursor is taken up by reacting (O–H* + MoCl₅ → O–MoCl₄* + HCl), at about 10^1 s⁻¹, or at about 10^4 s⁻¹ if the product of another path (MoCl₅ → MoCl₄* + Cl*), which can fall back, is used up at once. On oxidised W that reaction may have an easier way than the one that is given, so the rate may be too low. On SiO₂ the precursor is taken up by reacting (O–H* + MoCl₅ → O–MoCl₄* + HCl), at about 10^2 s⁻¹. On SiO₂ that reaction may have an easier way than the one that is given, so the rate may be too low. Its calculated uptake is left undecided between the two by all 4 methods. It's over 1 s⁻¹ on both by r²SCAN+rVV10, optB88-vdW and HSE06-D3(BJ)."}}, "run_times": {"about": "Measured hours of all the calculations that this pair draws on, most of which other records share. A card is a GPU.", "programs": ["dft", "dft", "PET-MAD-S 1.6.0", "simple-dftd3 1.7"], "r²SCAN+rVV10": {"core_hours": 1115.57}, "rev-vdW-DF2": {"core_hours": 70.42}, "optB88-vdW": {"core_hours": 61.47}, "HSE06-D3(BJ)": {"core_hours": 228.15, "card_hours": 0.36}, "ωB97M-V": {"core_hours": 321.95, "card_hours": 0.28}, "searches, and other runs": {"core_hours": 564.7, "card_hours": 0.37}}}